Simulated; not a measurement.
{"series": "On surfaces of ZrF₄, In(CH₃)₃ hands one CH₃ to a metal atom, and leaves with one of the surface's halogen atoms", "what_changes": "the face or the site", "about": "These values are gathered from the members' own records, and the series may have further members that aren't given here. A pair of members is compared in the methods that have both. The methods disagree on it if two put it in opposite orders, each by more than any stated margin, and it's otherwise too close to tell if one is within that margin. Signs are counted likewise. A percentage is null where the mean size is within the margin. Agreement between methods doesn't show that they're right.", "quantities": [{"quantity": "the adsorption energy, in eV", "methods_and_checks": ["A model of a step in thermal atomic layer etching. Materials and reagents are varied systematically, so this pair needn't be a known or workable etch. A star marks what is bound to the surface. Each gas is the one written molecule, though some would condense or form dimers, as those of Al and Ga do strongly. Plane-wave PAW DFT on slabs in the DFT code, with no zero-point terms. A learned potential proposed the structures, r²SCAN+rVV10 converged them, and any other method is a single point on those. This sort missed our check against the temperatures at which chlorosilanes begin to exchange Cl for F on fluoride powders, which tests only an order. Over 14 cases, the path's highest point over the free reagent in r²SCAN+rVV10 put 16 of 22 like pairs (73%) in the measured order, where the mark was 75% and chance gives 50%. No other reagent or sort of surface was tested. Si(CH₃)₄, which doesn't react, lay above SiCl₄ on 5 of the 5 fluorides that have both values, where the mark was 5 of 6. No single step's measured barrier was found. RPBE has no dispersion term, so can put a state that dispersion binds, as it does a large adsorbed molecule, far too high. The methods' agreement is therefore also counted without it. A search with twice the effort and another seed led DFT to a highest saddle or a product over 0.1 eV lower in 8 of 28 repeated cases (by up to 1.19 eV), and to another sort of outcome in 3. On bare oxides alone, it found a lower one in 4 of 7. "], "members": [{"member": "β-ZrF₄(-111)", "note": "F* + In(CH₃)₃ → CH₃* + InF(CH₃)₂. The gas is bound as an adduct, by its In to the surface's F. A ligand has all but passed to the surface. Its own record lists a doubt.", "r²SCAN+rVV10": -0.92, "HSE06-D3(BJ)": -0.87, "rev-vdW-DF2": -0.65, "RPBE": 0.56, "ωB97M-V": -0.78}, {"member": "β-ZrF₄(100)", "note": "F* + In(CH₃)₃ → CH₃* + InF(CH₃)₂. The gas is bound as an adduct, by its In to the surface's F. Its own record lists a doubt.", "r²SCAN+rVV10": -1.24, "HSE06-D3(BJ)": -1.1, "rev-vdW-DF2": -0.9, "RPBE": 0.16, "ωB97M-V": -1.13}], "agreement": {"margin": 0.03, "all methods but RPBE": {"on_each_member's_sign": {"agree": 2, "disagree": 0}, "on_each_pair's_order": {"agree": 1, "disagree": 0}}, "all methods": {"on_each_member's_sign": {"agree": 0, "disagree": 2}, "on_each_pair's_order": {"agree": 1, "disagree": 0}}, "HSE06-D3(BJ) against r²SCAN+rVV10": {"on_each_member's_sign": {"agree": 2, "disagree": 0}, "on_each_pair's_order": {"agree": 1, "disagree": 0}, "mean_difference": 0.095, "mean_absolute_difference_as_percent_of_the_mean_size": 8.8, "mean_absolute_difference_in_changes_between_members_as_percent_of_their_mean_size": 28.1}, "rev-vdW-DF2 against r²SCAN+rVV10": {"on_each_member's_sign": {"agree": 2, "disagree": 0}, "on_each_pair's_order": {"agree": 1, "disagree": 0}, "mean_difference": 0.305, "mean_absolute_difference_as_percent_of_the_mean_size": 28.2, "mean_absolute_difference_in_changes_between_members_as_percent_of_their_mean_size": 21.9}, "ωB97M-V against r²SCAN+rVV10": {"on_each_member's_sign": {"agree": 2, "disagree": 0}, "on_each_pair's_order": {"agree": 1, "disagree": 0}, "mean_difference": 0.125, "mean_absolute_difference_as_percent_of_the_mean_size": 11.6, "mean_absolute_difference_in_changes_between_members_as_percent_of_their_mean_size": 9.4}, "RPBE against r²SCAN+rVV10": {"on_each_member's_sign": {"agree": 0, "disagree": 2}, "on_each_pair's_order": {"agree": 1, "disagree": 0}, "mean_difference": 1.44, "mean_absolute_difference_as_percent_of_the_mean_size": 133.3, "mean_absolute_difference_in_changes_between_members_as_percent_of_their_mean_size": 25.0}}}, {"quantity": "the reaction energy, in eV", "methods_and_checks": ["A model of a step in thermal atomic layer etching. Materials and reagents are varied systematically, so this pair needn't be a known or workable etch. A star marks what is bound to the surface. Each gas is the one written molecule, though some would condense or form dimers, as those of Al and Ga do strongly. Plane-wave PAW DFT on slabs in the DFT code, with no zero-point terms. A learned potential proposed the structures, r²SCAN+rVV10 converged them, and any other method is a single point on those. This sort missed our check against the temperatures at which chlorosilanes begin to exchange Cl for F on fluoride powders, which tests only an order. Over 14 cases, the path's highest point over the free reagent in r²SCAN+rVV10 put 16 of 22 like pairs (73%) in the measured order, where the mark was 75% and chance gives 50%. No other reagent or sort of surface was tested. Si(CH₃)₄, which doesn't react, lay above SiCl₄ on 5 of the 5 fluorides that have both values, where the mark was 5 of 6. No single step's measured barrier was found. RPBE has no dispersion term, so can put a state that dispersion binds, as it does a large adsorbed molecule, far too high. The methods' agreement is therefore also counted without it. A search with twice the effort and another seed led DFT to a highest saddle or a product over 0.1 eV lower in 8 of 28 repeated cases (by up to 1.19 eV), and to another sort of outcome in 3. On bare oxides alone, it found a lower one in 4 of 7. "], "members": [{"member": "β-ZrF₄(-111)", "note": "F* + In(CH₃)₃ → CH₃* + InF(CH₃)₂. Its own record lists a doubt.", "r²SCAN+rVV10": 1.12, "HSE06-D3(BJ)": 1.16, "rev-vdW-DF2": 1.13, "RPBE": 1.19, "ωB97M-V": 1.19}, {"member": "β-ZrF₄(100)", "note": "F* + In(CH₃)₃ → CH₃* + InF(CH₃)₂. Its own record lists a doubt.", "r²SCAN+rVV10": 1.03, "HSE06-D3(BJ)": 1.04, "rev-vdW-DF2": 1.06, "RPBE": 1.17, "ωB97M-V": 1.1}], "agreement": {"margin": 0.03, "all methods but RPBE": {"on_each_member's_sign": {"agree": 2, "disagree": 0}, "on_each_pair's_order": {"agree": 1, "disagree": 0}}, "all methods": {"on_each_member's_sign": {"agree": 2, "disagree": 0}, "on_each_pair's_order": {"agree": 0, "disagree": 0, "too_close_to_tell": 1}}, "HSE06-D3(BJ) against r²SCAN+rVV10": {"on_each_member's_sign": {"agree": 2, "disagree": 0}, "on_each_pair's_order": {"agree": 1, "disagree": 0}, "mean_difference": 0.025, "mean_absolute_difference_as_percent_of_the_mean_size": 2.3, "mean_absolute_difference_in_changes_between_members_as_percent_of_their_mean_size": 33.3}, "rev-vdW-DF2 against r²SCAN+rVV10": {"on_each_member's_sign": {"agree": 2, "disagree": 0}, "on_each_pair's_order": {"agree": 1, "disagree": 0}, "mean_difference": 0.02, "mean_absolute_difference_as_percent_of_the_mean_size": 1.9, "mean_absolute_difference_in_changes_between_members_as_percent_of_their_mean_size": 22.2}, "ωB97M-V against r²SCAN+rVV10": {"on_each_member's_sign": {"agree": 2, "disagree": 0}, "on_each_pair's_order": {"agree": 1, "disagree": 0}, "mean_difference": 0.07, "mean_absolute_difference_as_percent_of_the_mean_size": 6.5, "mean_absolute_difference_in_changes_between_members_as_percent_of_their_mean_size": 0.0}, "RPBE against r²SCAN+rVV10": {"on_each_member's_sign": {"agree": 2, "disagree": 0}, "on_each_pair's_order": {"agree": 0, "disagree": 0, "too_close_to_tell": 1}, "mean_difference": 0.105, "mean_absolute_difference_as_percent_of_the_mean_size": 9.8, "mean_absolute_difference_in_changes_between_members_as_percent_of_their_mean_size": 77.8}}}]}